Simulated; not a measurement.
{"material": "amorphous SiO₂/largely crystalline HfO₂ with an oxide layer of 75% Al and 25% Eu", "family": "dipole layers between amorphous silica and largely crystalline hafnia", "design": {"dopant": "Eu", "codopant": "Al", "share": 75}, "added_cations_1e14_per_cm2": {"Al": 5.44, "Eu": 1.81}, "method": "Learned potentials made this structure. NEP89 quenched the two films, and PET-MAD relaxed them, and then, with every mass set to 25 u, melted the middle of the stack at 5000 K, held it at 3200 K for 4.5 ps, cooled it to 1400 K in 9 ps and then to 100 K, and relaxed it. r²SCAN in VASP at 420 eV (PAW, Γ point, dipole correction) then relaxed it for up to 12 steps, towards 0.12 eV/Å. Atoms tagged 0 stayed where the potentials put them, and those tagged 2 moved as one body. A threshold shift is the vacuum step of a blank, which is the same stack with a layer of HfO₂, less this stack's. The learned potential is poor for open 4f shells, so it melted Y in place of Eu, and only the DFT relaxation tells the two apart. There Eu is trivalent, with its 4f electrons held in the core, so their levels are left out of the gap. Our DFT code has no PAW file of Eu, Gd or Yb with 4f in the core, so VASP calculated these cells. The undoped ones are our DFT code's.", "check_against_measurements": "This method missed its check: for six elements, differences between mean shifts were 0.32 V off, where 0.25 was allowed and predicting no change gives 0.44. That supports a large change's direction, and not its size. The other quantities are unchecked. Measured with Al alone, in other stacks: +40 mV for each 10¹⁴/cm² (Suarez-Segovia et al., IEEE Electron Device Letters), and +0.12 V for 0.56 nm of its oxide (Zheng et al., IEEE Transactions on Electron Devices, 2022). No measured shift was compared for Eu.", "limits": "There is no silicon channel, gate metal or fixed charge, and the layer was put at the interface by hand. The potentials have no explicit long-range electrostatics. PET-MAD's energies favour large dipoles more than r²SCAN's do, so it probably exaggerates differences between layers. The slab's free faces can set its gap. The melt's height is fixed by an assumed volume for each oxide, which the added thickness mostly repeats.", "note": "This is one small glass. Its step scatters from glass to glass by 0.6 to 1.2 V, depending on the layer, so only the mean of many is a prediction. A state's shares are of its weight inside VASP's PAW spheres, and another division would give other shares.", "zero_of_the_shifts": "The blank only adds HfO₂ to HfO₂, which should shift nothing, yet its vacuum step lies 0.26 ± 0.05 V from that of the stack with no layer, for an unknown cause. So the zero of these shifts is unsure by about that much, and those from the blank were mostly more negative than the measured ones.", "threshold_shift_of_all_cells_V": {"mean": 0.061, "standard_error": 0.088, "cells": 125, "mean_from_the_stack_with_no_layer": 0.329}, "r2SCAN": {"vacuum_step_hafnia_less_silica_eV": -1.171, "slab_gap_eV": 4.021, "highest_filled_state_shares": {"O": 0.96, "Si": 0.0, "Hf": 0.02, "Eu": 0.0, "Al": 0.01}, "lowest_empty_state_shares": {"O": 0.15, "Si": 0.0, "Hf": 0.85, "Eu": 0.0, "Al": 0.0}, "threshold_shift_V": -0.519, "largest_force_left_eV_per_angstrom": 0.108, "dopants": {"Al": {"effective_coordination_number": 3.94, "oxygen_bond_angstrom": 1.769, "share_of_its_oxygens_on_Si": 0.41, "share_of_its_oxygens_on_Hf": 0.41}, "Eu": {"effective_coordination_number": 3.68, "oxygen_bond_angstrom": 2.218, "share_of_its_oxygens_on_Si": 0.5, "share_of_its_oxygens_on_Hf": 0.38}}, "Si_O_Si_bridges": 42, "oxygens_on_one_Si": 12, "O_O_bonds": 0}, "structure_from_the_learned_potentials": {"cell_angstrom": [10.5, 10.5, 29.0], "elements": "O O O O O O O O O Si O O Si Si O Si Si Si O O O O O O O Si O O O O O Si O O O O O O O O O O Si Si Si O Si O O O Si O O O Si Si O O Si Si Si O Si O Si Si O O Si O Si Si O Hf O O O O O O O Hf Hf O O O Hf Hf O Hf O O O Hf Hf O Hf O O O Hf O O O O O O Hf O O O O Hf O O Hf O Hf Hf O O O O Hf O Hf O O O O O Hf O Hf Hf O Hf Hf O Hf O Hf O O O Eu O O O Al O O Al Al O O O O Al Eu Al O Al O", "tags": "10010001001010111010110111011000110111100011001000000010111011111011000022212112122111212112221111111212121121222111112212211211122222122122212211111111111111111111", "positions_angstrom": [[3.326, 1.316, 10.45], [7.977, 2.748, 6.979], [0.426, 9.484, 7.561], [0.576, 5.67, 12.436], [2.584, 2.646, 5.852], [4.185, 0.449, 6.313], [9.515, 9.741, 5.375], [1.645, 5.624, 10.007], [2.039, 4.202, 7.878], [7.746, 1.691, 8.175], [2.111, 10.013, 13.418], [6.371, 1.012, 7.718], [2.411, 0.337, 9.454], [0.568, 9.525, 5.935], [8.56, 6.497, 12.698], [5.458, 5.819, 9.7], [1.958, 5.381, 11.593], [9.56, 9.828, 8.349], [5.334, 10.059, 10.695], [1.297, 8.131, 5.438], [8.491, 6.121, 10.26], [3.112, 9.357, 9.527], [8.597, 4.931, 5.738], [0.283, 8.018, 11.507], [7.718, 2.331, 9.634], [4.767, 0.982, 11.236], [0.085, 3.268, 6.35], [7.856, 3.975, 11.751], [6.097, 5.71, 11.244], [8.351, 9.051, 7.594], [9.152, 0.88, 8.179], [5.559, 10.349, 6.971], [4.292, 0.803, 12.766], [2.481, 3.919, 11.956], [2.138, 6.81, 7.613], [1.074, 0.086, 10.374], [9.43, 9.339, 9.853], [7.983, 1.436, 12.087], [3.049, 6.57, 11.901], [9.245, 4.48, 8.321], [2.243, 1.184, 8.004], [7.773, 6.522, 7.689], [10.182, 6.991, 12.634], [3.774, 6.908, 13.313], [9.147, 3.828, 6.813], [1.614, 5.299, 5.555], [7.32, 2.554, 11.171], [8.038, 7.598, 5.352], [1.598, 0.23, 5.602], [6.657, 4.666, 8.948], [1.607, 3.85, 6.36], [4.051, 5.562, 8.871], [10.165, 6.702, 6.718], [6.602, 9.758, 5.831], [9.378, 1.185, 12.884], [1.216, 6.734, 6.278], [7.289, 10.453, 17.883], [7.442, 9.372, 14.915], [4.709, 8.96, 9.645], [2.69, 1.112, 6.434], [7.711, 5.574, 11.59], [4.611, 5.639, 13.742], [10.468, 9.544, 11.063], [5.262, 7.469, 9.838], [1.939, 0.746, 16.192], [8.066, 5.465, 8.869], [5.705, 2.283, 11.168], [9.832, 10.194, 12.365], [8.619, 6.443, 6.316], [5.19, 9.317, 8.203], [2.451, 5.576, 8.626], [8.099, 9.102, 5.982], [5.541, 3.967, 21.831], [4.071, 7.467, 23.218], [2.776, 2.22, 23.593], [4.052, 5.487, 19.334], [5.218, 9.217, 23.644], [6.804, 5.704, 20.004], [9.359, 2.517, 19.564], [8.071, 3.968, 21.641], [9.546, 9.278, 16.544], [6.658, 5.717, 22.122], [1.407, 2.22, 22.118], [4.795, 5.127, 16.47], [7.074, 7.426, 17.927], [1.77, 7.438, 17.87], [1.408, 9.219, 22.116], [0.382, 5.917, 18.189], [10.469, 2.217, 23.645], [3.243, 0.594, 19.491], [9.273, 5.433, 19.348], [2.776, 9.222, 23.591], [2.775, 5.723, 23.592], [4.071, 0.467, 23.221], [7.914, 3.893, 19.536], [7.092, 4.276, 15.058], [2.76, 3.897, 19.544], [4.57, 0.176, 17.769], [1.24, 3.988, 18.095], [6.909, 4.146, 17.829], [5.743, 9.175, 18.481], [2.821, 7.469, 21.634], [1.759, 9.231, 19.815], [5.216, 5.716, 23.643], [1.57, 2.131, 19.966], [8.025, 5.72, 23.597], [6.875, 2.151, 20.012], [8.289, 0.343, 16.03], [0.291, 3.969, 21.832], [7.186, 9.18, 20.023], [0.292, 7.469, 21.831], [10.47, 9.219, 23.644], [9.322, 7.468, 23.224], [1.573, 9.64, 15.956], [0.7, 1.743, 16.092], [5.56, 5.806, 18.053], [2.688, 7.524, 14.341], [0.602, 9.203, 17.934], [4.07, 3.966, 23.222], [8.071, 0.468, 21.639], [9.936, 7.844, 18.862], [8.027, 2.22, 23.598], [8.073, 7.467, 21.639], [0.222, 2.147, 18.09], [1.649, 5.832, 20.013], [6.658, 2.219, 22.123], [4.025, 2.412, 19.306], [10.015, 0.256, 18.735], [6.456, 6.998, 15.151], [2.821, 0.469, 21.635], [5.543, 0.469, 21.831], [9.324, 0.467, 23.222], [0.292, 0.468, 21.827], [1.406, 5.72, 22.118], [3.037, 7.504, 19.477], [5.218, 2.218, 23.648], [6.659, 9.218, 22.121], [8.196, 0.674, 19.528], [5.545, 7.468, 21.83], [9.321, 3.968, 23.225], [8.027, 9.221, 23.596], [8.214, 7.244, 19.569], [2.818, 3.969, 21.637], [10.468, 5.719, 23.646], [0.086, 2.166, 12.526], [2.128, 1.965, 12.622], [4.805, 9.79, 15.139], [10.385, 7.796, 14.058], [6.405, 1.618, 15.954], [1.414, 8.704, 14.417], [1.932, 0.618, 17.87], [9.07, 1.118, 14.434], [5.742, 5.357, 15.021], [7.295, 3.154, 16.353], [4.528, 7.627, 18.036], [4.779, 8.3, 13.15], [9.904, 6.047, 16.556], [4.341, 9.324, 19.925], [3.84, 9.83, 13.636], [8.623, 7.447, 15.623], [4.879, 0.79, 16.133], [3.279, 1.332, 15.528], [5.956, 8.551, 14.579], [8.754, 2.25, 17.029]]}, "structure_after_r2SCAN": {"cell_angstrom": [10.5, 10.5, 29.0], "elements": "O O O O O O O O O Si O O Si Si O Si Si Si O O O O O O O Si O O O O O Si O O O O O O O O O O Si Si Si O Si O O O Si O O O Si Si O O Si Si Si O Si O Si Si O O Si O Si Si O Hf O O O O O O O Hf Hf O O O Hf Hf O Hf O O O Hf Hf O Hf O O O Hf O O O O O O Hf O O O O Hf O O Hf O Hf Hf O O O O Hf O Hf O O O O O Hf O Hf Hf O Hf Hf O Hf O Hf O O O Eu O O O Al O O Al Al O O O O Al Eu Al O Al O", "tags": "10010001001010111010110111011000110111100011001000000010111011111011000022212112122111212112221111111212121121222111112212211211122222122122212211111111111111111111", "positions_angstrom": [[3.33, 1.284, 10.442], [7.977, 2.748, 6.979], [0.426, 9.484, 7.561], [0.392, 5.581, 12.361], [2.584, 2.646, 5.852], [4.185, 0.449, 6.313], [9.515, 9.741, 5.375], [1.6, 5.598, 9.982], [2.039, 4.202, 7.878], [7.746, 1.691, 8.175], [1.944, 9.804, 13.539], [6.371, 1.012, 7.718], [2.396, 0.327, 9.468], [0.568, 9.525, 5.935], [8.424, 6.436, 12.736], [5.447, 5.805, 9.692], [1.804, 5.298, 11.57], [9.56, 9.828, 8.349], [5.291, 9.994, 10.746], [1.297, 8.131, 5.438], [8.439, 6.07, 10.3], [3.097, 9.338, 9.506], [8.597, 4.931, 5.738], [0.169, 7.974, 11.536], [7.654, 2.289, 9.659], [4.691, 0.901, 11.302], [0.085, 3.268, 6.35], [7.775, 3.917, 11.776], [6.014, 5.655, 11.253], [8.351, 9.051, 7.594], [9.152, 0.88, 8.179], [5.559, 10.349, 6.971], [4.135, 0.648, 12.81], [2.279, 3.819, 11.937], [2.138, 6.81, 7.613], [1.074, 0.045, 10.418], [9.422, 9.352, 9.858], [7.985, 1.389, 12.125], [2.878, 6.463, 11.974], [9.245, 4.48, 8.321], [2.243, 1.184, 8.004], [7.773, 6.522, 7.689], [10.052, 6.926, 12.626], [3.559, 6.717, 13.421], [9.147, 3.828, 6.813], [1.614, 5.299, 5.555], [7.275, 2.475, 11.213], [8.038, 7.598, 5.352], [1.598, 0.23, 5.602], [6.657, 4.666, 8.948], [1.607, 3.85, 6.36], [4.051, 5.562, 8.871], [10.165, 6.702, 6.718], [6.602, 9.758, 5.831], [9.246, 1.05, 13.086], [1.216, 6.734, 6.278], [6.848, 10.166, 18.047], [7.097, 9.178, 15.066], [4.695, 8.939, 9.639], [2.69, 1.112, 6.434], [7.615, 5.51, 11.605], [4.378, 5.42, 13.811], [10.434, 9.525, 11.096], [5.265, 7.452, 9.829], [1.523, 0.49, 16.404], [8.066, 5.465, 8.869], [5.67, 2.172, 11.289], [9.801, 10.165, 12.402], [8.619, 6.443, 6.316], [5.19, 9.317, 8.203], [2.451, 5.576, 8.626], [8.099, 9.102, 5.982], [5.038, 3.703, 22.015], [3.568, 7.203, 23.402], [2.273, 1.956, 23.778], [3.529, 5.19, 19.462], [4.715, 8.953, 23.828], [6.296, 5.441, 20.198], [8.838, 2.259, 19.715], [7.568, 3.704, 21.825], [9.162, 9.03, 16.698], [6.155, 5.453, 22.306], [0.904, 1.956, 22.303], [4.415, 4.977, 16.572], [6.532, 7.167, 18.171], [1.279, 7.192, 18.093], [0.905, 8.955, 22.3], [-0.109, 5.663, 18.411], [9.966, 1.953, 23.829], [2.756, 0.314, 19.704], [8.748, 5.183, 19.498], [2.274, 8.958, 23.775], [2.272, 5.459, 23.776], [3.568, 0.203, 23.405], [7.403, 3.635, 19.736], [6.746, 4.043, 15.257], [2.253, 3.63, 19.746], [4.117, -0.079, 17.945], [0.73, 3.733, 18.322], [6.416, 3.876, 18.024], [5.259, 8.912, 18.671], [2.318, 7.205, 21.818], [1.263, 8.966, 20.029], [4.713, 5.452, 23.828], [1.057, 1.863, 20.156], [7.523, 5.456, 23.782], [6.388, 1.885, 20.204], [7.92, 0.107, 16.206], [-0.212, 3.706, 22.016], [6.678, 8.933, 20.214], [-0.211, 7.205, 22.015], [9.967, 8.955, 23.828], [8.819, 7.204, 23.408], [1.216, 9.395, 16.101], [0.26, 1.465, 16.338], [5.069, 5.56, 18.236], [2.464, 7.261, 14.476], [0.12, 8.937, 18.136], [3.567, 3.702, 23.406], [7.568, 0.205, 21.823], [9.434, 7.599, 19.064], [7.524, 1.956, 23.783], [7.57, 7.204, 21.824], [-0.244, 1.881, 18.311], [1.151, 5.57, 20.214], [6.156, 1.955, 22.308], [3.504, 2.134, 19.523], [9.527, -0.007, 18.929], [6.15, 6.79, 15.268], [2.318, 0.205, 21.819], [5.04, 0.205, 22.016], [8.821, 0.203, 23.406], [-0.21, 0.205, 22.012], [0.903, 5.456, 22.302], [2.541, 7.247, 19.68], [4.715, 1.954, 23.832], [6.156, 8.954, 22.305], [7.7, 0.409, 19.707], [5.042, 7.204, 22.015], [8.818, 3.704, 23.409], [7.524, 8.957, 23.781], [7.711, 6.984, 19.757], [2.316, 3.705, 21.821], [9.965, 5.455, 23.83], [-0.036, 2.086, 13.004], [2.033, 1.968, 12.961], [4.477, 9.625, 15.259], [10.244, 7.648, 14.088], [5.994, 1.389, 16.136], [1.259, 8.512, 14.546], [1.477, 0.312, 18.08], [8.716, 0.78, 14.556], [5.433, 5.154, 15.165], [6.876, 2.912, 16.548], [4.023, 7.366, 18.27], [4.551, 8.119, 13.282], [9.528, 5.829, 16.727], [3.85, 9.07, 20.11], [3.659, 9.684, 13.673], [8.392, 7.2, 15.54], [4.468, 0.568, 16.334], [2.857, 1.137, 15.747], [5.629, 8.353, 14.763], [8.322, 1.996, 17.189]]}, "run_times": ["melt and quench of 2 cells with the learned potential PET-MAD, 64 runs (164 atoms): 3,118 to 6,490 s each on 4 vCPUs (AMD EPYC).", "r²SCAN relaxation in VASP, 128 runs (164 atoms): 824 to 10,440 s each on 16 vCPUs (AMD EPYC, Intel Xeon).", "HSE06 single point in VASP, 4 runs (164 atoms): 1,146 to 2,116 s each on 16 vCPUs (AMD EPYC)."]}